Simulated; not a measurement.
{"formula": "Tl3V5O14", "space_group": "P31m", "property": "dielectric response", "method": {"name": "r²SCAN perturbation theory, at 0 K", "program": "dft", "known_error": "In our tests against measurements, in r²SCAN, electronic permittivities under 5, in transition metals' compounds, were typically 10% off (4 crystals), and static ones from 20 to 40 were 16% off (20, mostly measured at room temperature)."}, "notes": ["The indices and the reflectance, at normal incidence, hold well below the gap and above the vibrations, and the polarisability is by Clausius and Mossotti's relation. A single permittivity is a mean over directions, and the single index and the reflectance follow from the mean electronic permittivity. The principal indices are listed lowest first, and the birefringence is their spread.", "Tensors have x along a and y in the plane of a and b, and a Born tensor is that of the atom at its site's listed position, with a row for each direction of the field. An element's sites are numbered in the structure's order.", "The listed frequencies are harmonic, at Γ and transverse, with each degenerate set given once. Stability away from Γ wasn't calculated.", "The static permittivity is for a cell that keeps its shape, so it leaves out any part from a piezoelectric strain.", "The values leave out spin–orbit coupling.", "The remaining notes are on the crystal's structure and ground state.", "In our tests on thirteen oxides of pentavalent V, the gap in r²SCAN was from 13% narrower than the measured one to 30% wider, and more often wider."], "structure": {"cell": {"a": 8.685, "c": 5.183}, "sites": [["Tl", "3c", 0.3889, 0, 0], ["V", "2b", "1/3", "2/3", 0.4713], ["V", "3c", 0.7719, 0, 0.4792], ["O", "2b", "1/3", "2/3", 0.7857], ["O", "3c", 0.1676, 0, 0.409], ["O", "3c", 0.7539, 0, 0.7856], ["O", "6d", 0.1688, 0.7072, 0.3558]], "relaxed_in": "r²SCAN", "starting_structure": "a measured one from the Crystallography Open Database"}, "values": {"static_permittivity": 23.3, "electronic_permittivity": 4.96, "ionic_permittivity": 18.4, "refractive_index": 2.23, "principal_refractive_indices": [1.994, 2.335, 2.335], "birefringence": 0.341, "reflectance_below_the_gap": 0.145, "electronic_polarisability_Å3_per_formula_unit": 46.0, "static_permittivity_tensor": [[30.3, 0, 0], [0, 30.3, 0], [0, 0, 9.35]], "electronic_permittivity_tensor": [[5.45, 0, 0], [0, 5.45, 0], [0, 0, 3.98]], "born_charges_e": [{"site": "Tl", "mean": 1.85, "tensor": [[1.67, 0, -0.02], [0, 1.96, 0], [-0.1, 0, 1.93]]}, {"site": "V1", "mean": 4.64, "tensor": [[5.11, 0.38, 0], [-0.38, 5.11, 0], [0, 0, 3.7]]}, {"site": "V2", "mean": 5.85, "tensor": [[8.02, 0, -0.3], [0, 6.69, 0], [-0.08, 0, 2.83]]}, {"site": "O1", "mean": -1.61, "tensor": [[-0.99, 0.02, 0], [-0.02, -0.99, 0], [0, 0, -2.86]]}, {"site": "O2", "mean": -2.76, "tensor": [[-1.93, 0, 0.45], [0, -5.51, 0], [0.44, 0, -0.84]]}, {"site": "O3", "mean": -1.26, "tensor": [[-0.74, 0, 0.79], [0, -0.89, 0], [0.22, 0, -2.14]]}, {"site": "O4", "mean": -2.85, "tensor": [[-5.66, 1.06, -0.17], [1.27, -1.73, -0.02], [-0.32, 0.02, -1.17]]}], "infrared_active_frequencies_cm-1": [32, 36, 47, 53, 67, 80, 88, 111, 144, 163, 204, 220, 238, 279, 296, 300, 340, 343, 360, 366, 377, 417, 429, 467, 483, 507, 649, 705, 868, 893, 946, 998, 1008], "permittivity_that_each_adds": [0.02, 2.39, 0.13, 2.13, 1.19, 0.12, 0.31, 1.22, 0.58, 0.78, 0.01, 3.33, 0.06, 0.0, 0.02, 1.83, 0.79, 0.12, 0.6, 0.0, 0.24, 0.45, 0.03, 0.18, 0.08, 0.0, 1.05, 0.55, 0.02, 0.0, 0.05, 0.0, 0.09], "other_optical_frequencies_cm-1": [48, 70, 116, 157, 304, 404, 510, 816, 944], "highest_polar_longitudinal_frequency_cm-1": 1050}, "ground_state": {"method": "r²SCAN", "program": "dft", "energy_above_hull_meV_per_atom": 0, "magnetic_order": "none"}, "notes_on_the_results": {"notes": ["Of the 18.4 that the ions add to the mean permittivity, 3.33 comes from the vibration at 220 cm⁻¹ (kinetic energy 80% O and 19% V), 2.39 from that at 36 cm⁻¹ (90% Tl) and 2.13 from that at 53 cm⁻¹ (53% Tl, 25% V and 22% O). The polar vibrations' mean frequency, weighted by what each adds and taken over inverse squares, is 75 cm⁻¹.", "The lowest optical vibration's kinetic energy is 99% Tl, and the highest one's 75% O and 25% V."]}, "run_times": {"this_property": ["r²SCAN DFPT Γ-point phonons, permittivity and Born charges with their ground state (22 atoms, 54 k-points, further k-points of its own for the field's response): 93 s on 16 vCPUs (AMD EPYC).", "r²SCAN DFPT Γ-point phonons with their ground state (22 atoms, 225 k-points): 1.7 min on 16 vCPUs (AMD EPYC).", "Together these used 52 vCPU-minutes."]}}